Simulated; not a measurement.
{"formula": "Ti2PbC", "space_group": "P6_3/mmc", "property": "orbital make-up of the electronic states", "method": {"name": "r²SCAN, with Löwdin's projections of the states", "program": "our DFT code", "known_error": "In our tests on 61 crystals, our DFT code and VASP agreed within 0.05 eV on a centre and 1 point on a share nine times in ten, but another choice of orbitals often changes a share by 10 to 60% of itself, and typically moves a centre by 0.1 eV, or by 0.3 for an early metal's d and 0.7 for a metal's p."}, "notes": ["Our DFT code projects the states on free atoms' orbitals, made orthogonal by Löwdin's method, and our own script averages over energy, so counts and shares are approximate.", "A shell's centre is the mean energy of the middle 80% of its filled states, over all its element's atoms, and its marks are the means around their 10% and 90% points. Its count includes its share of the bonds, so a formally empty shell has one too.", "Energies are from the Fermi level, and states are counted down to −17 eV. A shell may have gaps between its marks, so its centre is a mean and needn't be a level. Weight in a distant band can pull a mark far out, and the centre too.", "Densities of states are of both spins, and are converged to about 5%, except beside narrow peaks and in dips. Those at the Fermi level are averaged over about 0.1 eV, so beside a steep edge they take in its tail.", "The rest of the states lies in shells that aren't named, such as most elements' outer s, or in no orbital, as between the atoms. Most metals' empty p shells aren't projected on, so their neighbours' counts and shares take in part of that weight.", "These states are calculated without spin–orbit coupling, which would split Pb 6p."], "values": {"filled_shells": {"Ti 3d": {"electrons_per_atom": 2.8, "centre_eV": -2.56, "lower_mark_eV": null, "upper_mark_eV": -0.5}, "Pb 6s": {"electrons_per_atom": 1.6, "centre_eV": -9.19, "lower_mark_eV": -11.8, "upper_mark_eV": -4.6}, "Pb 6p": {"electrons_per_atom": 2.8, "centre_eV": null, "lower_mark_eV": null, "upper_mark_eV": -1.5}, "C 2p": {"electrons_per_atom": 3.4, "centre_eV": -3.8, "lower_mark_eV": -5.1, "upper_mark_eV": -2.8}}, "states_at_the_fermi_level_per_eV_per_atom": 0.51, "mean_states_per_eV_per_atom_in_ranges_from_the_fermi_level": {"−1.5 to 0 eV": 0.38, "−0.3 to 0 eV": 0.42, "0 to 0.3 eV": 0.7, "0 to 1.5 eV": 0.82}, "shares_at_the_fermi_level_percent": {"Ti 3d": 80, "Pb 6p": 12, "C 2p": 2, "Pb 6s": 2, "the rest": 3}, "states_at_the_fermi_level_per_eV_per_atom_of_its_element": {"Ti 3d": 0.82, "Pb 6s": 0.043, "Pb 6p": 0.25, "C 2p": 0.05}}, "structure": {"cell": {"a": 3.216, "c": 13.919}, "sites": [["Ti", "4f", "1/3", "2/3", 0.5774], ["Pb", "2c", "1/3", "2/3", 0.25], ["C", "2a", 0, 0, 0]], "relaxed_in": "r²SCAN", "starting_structure": "a calculated one from the Materials Project"}, "ground_state": {"method": "r²SCAN", "program": "our DFT code", "energy_above_hull_meV_per_atom": 0, "magnetic_order": "none"}, "notes_on_the_results": {"notes": ["Part of Pb 6p lies far down, among the s bands, which pull its lower mark down to −8.5 eV, and can pull its centre too, which comes out at −3.38 eV, so neither is given as a value.", "Part of Ti 3d lies far down, among the s bands, which pull its lower mark down to −6.7 eV, so that isn't given as a value.", "Within 1.5 eV of the Fermi level the density of states, per eV and atom and averaged over about 0.1 eV, is highest (1.16) at the upper end of that range. Within 1.5 eV of the Fermi level it is lowest (0.27) at −0.50 eV."]}, "run_times": {"this_property": ["Our DFT code, r²SCAN single point with density of states (8 atoms, 507 k-points, 2,645-point k-mesh for the density of states): 22 s on 4 vCPUs (AMD EPYC)."]}}